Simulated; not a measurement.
{"formula": "BaZrO3", "space_group": "Pm-3m", "property": "an error bar on a formation energy", "method": {"name": "BEEF-vdW's ensemble, starting from the crystal as relaxed in r²SCAN", "program": "VASP 6.6.1", "settings": {"compare": "elements"}, "run_in": "BEEF-vdW", "as_run": ["Energies in BEEF-vdW, by VASP. Each spread is one standard deviation over its ensemble of functionals, with the structures and densities held.", "The crystal was relaxed again in BEEF-vdW, without spin, as its ground state had no moments, and its volume grew by 2.4%."], "by_quantity": ["formation energy: BEEF-vdW, with its ensemble's spread"], "in_general": "The crystal, its elements and competing phases are relaxed in BEEF-vdW, a trained functional with an ensemble of variants (Wellendorff et al., 2012). Of our 124 nonmagnetic compounds, 65% had a measured enthalpy within one spread. BEEF-vdW's formation enthalpies were 0.18 eV per atom too shallow for insulators, 0.12 for carbides, nitrides and borides, and about right for intermetallics. The spread misses errors that all variants share, as in NiO. VASP gives the energies, their parts, forces and stresses, and ASE makes the ensemble's members from the parts. Our own scripts step the structures to their minima, take differences between phases, and work out the members' spread and shares."}, "notes": ["Energies in BEEF-vdW, by VASP. Each spread is one standard deviation over its ensemble of functionals, with the structures and densities held.", "It wasn't set against any competing phase."], "structure": {"cell": {"a": 4.205}, "sites": [["Ba", "1a", 0, 0, 0], ["Zr", "1b", 0.5, 0.5, 0.5], ["O", "3c", 0, 0.5, 0.5]], "relaxed_in": "r²SCAN", "starting_structure": "a measured one from the Crystallography Open Database"}, "values": {"formation_energy_in_BEEF-vdW_in_eV_per_atom": -3.347, "spread_of_the_formation_energy_over_BEEF-vdW's_ensemble_in_eV_per_atom": 0.307}, "notes_on_the_results": {"notes": ["The crystal was relaxed again in BEEF-vdW, without spin, as its ground state had no moments, and its volume grew by 2.4%.", "Formation energy: −3.347 eV per atom, with a spread of 0.307, from bcc Ba (space group Im-3m), hcp Zr (space group P6_3/mmc) and O₂ molecules."], "on_the_method": {"uncertainty_of_the_calculation": {"formation energy": "0.31 eV per atom"}}}, "run_times": {"this_calculation": ["VASP, BEEF-vdW single point, 2 runs (5 atoms): 25 s (256 k-points) and 29 s (54 k-points, light settings) on 16 vCPUs (AMD EPYC).", "The learned potential PET-OMat, finite-difference Hessian to precondition DFT's relaxation (5 atoms): 12 s on 4 vCPUs (AMD EPYC).", "VASP, BEEF-vdW relaxation (5 atoms, 54 k-points, 3 steps): 27 s on 16 vCPUs (AMD EPYC).", "VASP, BEEF-vdW single point with its error ensemble, 4 runs: from 15 s (1 atom, 12×12×12 k-mesh) to 4.4 min (2 atoms, 1 k-point, spin-polarised) on 16 vCPUs (AMD EPYC), summing to 5.5 min.", "Together these used 1.8 vCPU-hours."]}}